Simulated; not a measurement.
{"formula": "Ba2Pd3AuGa4", "space_group": "P-4m2", "property": "optical response and colour of a metal", "method": {"name": "r²SCAN", "program": "dft", "known_error": "In our tests on 21 metals, its reflectance near 633 nm missed the measured one by 4 percentage points in the median, but by 19 to 28 in copper, TiN and AuAl₂, and in an earlier test by 38 in VN."}, "notes": ["The spectrum is that of independent particles, without local fields or spin–orbit coupling. The free electrons' damping isn't calculated, but taken as 0.1 eV. The transitions between bands are smeared by 0.1 eV, and their lifetimes, which would smooth peaks and dips, are left out.", "A reflectance is a flat surface's at normal incidence, and the colour is that of its mirror reflection in daylight. They and ε are means over polarisations. The film is free-standing and has that mean ε, and the sunlight is AM1.5G. The sphere is far smaller than the wavelength, and a value for a range is a mean over photon energy.", "The lowest plasmon is taken as the first energy at which ε₁ rises through zero with an ε₂ under 2, or under 5 if that zero is sharp. The strongest peak of energy loss can lie far higher. Over 8 eV ε₁ often grazes zero, so the plasmon can be many eV wide, and another zero could have counted. Its energy hasn't been tested against measurement."], "structure": {"cell": {"a": 4.574, "c": 10.358}, "sites": [["Ba", "2g", 0, 0.5, 0.2489], ["Pd", "1a", 0, 0, 0], ["Pd", "2g", 0, 0.5, 0.6218], ["Au", "1b", 0.5, 0.5, 0], ["Ga", "1c", 0.5, 0.5, 0.5], ["Ga", "1d", 0, 0, 0.5], ["Ga", "2g", 0, 0.5, 0.8796]], "relaxed_in": "r²SCAN", "starting_structure": "a calculated one from the Alexandria database"}, "values": {"unscreened_plasma_energy_of_free_electrons_eV": 4.22, "least_unscreened_plasma_energy_over_polarisations_eV": 2.93, "polarisation_of_plasmon_and_onset": "across c", "lowest_plasmon_eV": 11.1, "interband_onset_eV": null, "reflectance_percent": {"450 nm": 56, "550 nm": 70, "633 nm": 70, "650 nm": 71}, "permittivity_at_633_nm": {"ε1": -12, "ε2": 13}, "interband_ε2": {"0.5 eV": 95, "0.75 eV": 52, "1 eV": 35, "1.25 eV": 26, "1.5 eV": 26, "2 eV": 13, "3 eV": 5.5, "5 eV": 4.6}, "plasmonic_quality_−ε1/ε2_at_633_nm": 0.91, "colour_CIELAB": {"L*": 86, "a*": -5, "b*": 11, "C*": 12}, "sunlight_absorbed_by_an_opaque_piece_percent": 31, "daylight_through_a_10_nm_film_percent": 35, "width_of_hyperbolic_range_eV": 0.0, "absorption_of_a_small_sphere_in_water_um2_per_um3": {"400 to 700 nm": 31, "700 to 1350 nm": 4.4}, "mean_interband_ε2_from_800_to_2500_nm": 42}, "ground_state": {"method": "r²SCAN", "program": "dft", "energy_above_hull_meV_per_atom": 56, "magnetic_order": "none"}, "notes_on_the_results": {"notes": ["The free electrons' plasma energy is 4.22 eV (4.7 across c and 2.9 along c). The plasmon is given for light polarised across c, where the crystal conducts best. That polarisation's ε₁ first rises through zero at 4.44 eV, but with an ε₂ of 4.9 that is too damped to count as a plasmon. With such a loss a zero counts only if its width is under a fifth of its energy, and this one's width is more than that energy. The lowest zero that is sharp, or has little loss, is the plasmon at 11.10 eV.", "For light polarised across c, the ε₂ of the transitions between bands is already over 1 at 0.3 eV, the lowest energy that is looked at, so no onset is given. A clear window, in which it stays under 1 just above the plasmon, is looked for only where the plasmon lies under 5 eV.", "At 633 nm, depending on the polarisation, it reflects 67% across c and 76% along c, a contrast of 9 points.", "The absorption of a small sphere of it in water has no strong, clear peak between 0.5 and 5 eV, but rises to 73 μm² per μm³ by 5 eV. The sphere's plasmon needs ε₁ near −3.5 and a small ε₂.", "From 3.35 eV to 4.43 eV, ε₁ is negative for one polarisation and positive for another, and that is the widest of several such stretches. But to count as hyperbolic it has to be larger in size than ε₂ in both, and no such range is 0.05 eV wide. Within that stretch it comes nearest at 3.88 eV, where ε is −0.83 + 5.0i across c and 0.61 + 5.5i along c."]}, "run_times": {"this_property": ["r²SCAN single point with independent-particle optics (10 atoms, 294 k-points, 147-point k-mesh for the optics, 164 bands, k·p interpolation between the k-points): 2.0 min on 4 vCPUs (AMD EPYC)."]}}